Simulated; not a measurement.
{"formula": "SrSi2", "space_group": "P-3m1", "property": "relaxed structure and formation energy", "method": {"name": "r²SCAN", "program": "dft", "known_error": "On alloys and other crystals with few anions or none in our tests, it missed measured formation enthalpies by 0.05 eV per atom and volumes by 1.5% on average. Its competing phases and elements may have used any of our builds. Put on one zero, their energies agreed within 0.13 meV per atom in nine of ten, but about one magnetic run in fifty ended in another state."}, "notes": ["A learned potential took the relaxation's first steps, and DFT finished it. No distortion of lower symmetry was looked for, except any that an order of spins or orbitals brings, so the crystal may be unstable against one.", "The hull is built from a list of measured and predicted phases of these elements, in the same method. Most of those were relaxed by a learned potential and then loosely by DFT, which in a few left the potential's cell as it was.", "The states at the Fermi level are averaged over about 0.1 eV.", "The formation energy is relative to fcc Sr (ferromagnetic in r²SCAN, unlike the real metal; the moments lower that metal by about 8 meV per Sr atom) and diamond Si."], "structure": {"cell": {"a": 3.977, "c": 5.142}, "sites": [["Sr", "1a", 0, 0, 0], ["Si", "2d", "1/3", "2/3", 0.424]], "relaxed_in": "r²SCAN", "before_relaxation": {"source": "a calculated one from the Alexandria database", "space_group": "P-3m1", "cell": {"a": 3.986, "c": 5.142}, "sites": [["Sr", "1a", 0, 0, 0], ["Si", "2d", "1/3", "2/3", 0.4237]]}}, "values": {"formation_energy_eV_per_atom": -0.418, "energy_above_hull_meV_per_atom": 6, "cohesive_energy_eV_per_atom": 4.13, "band_gap_eV": 0.0, "states_at_fermi_level_per_eV_per_atom": 0.17, "unenhanced_sommerfeld_coefficient_mJ_per_K2_per_mol_of_atoms": 0.41, "density_g_per_cm3": 3.39, "volume_Å3_per_atom": 23.48, "magnetic_order": "none", "dimensions_of_bonding": 3, "is_polar": false, "nearest_neighbours_Å": {"Si–Si": 2.43, "Sr–Si": 3.17}, "neighbours": {"Sr": "6 Si at 3.17 Å and 6 Sr at 3.98 Å [6 more Si at 3.75 Å]", "Si": "3 Si at 2.43 Å and 3 Sr at 3.17 Å [3 more Sr at 3.75 Å]"}, "lowest_mixture_of_other_formulas": [{"formula": "Sr3Si5", "space_group": "P-62m", "share_of_atoms": 0.889, "formation_energy_eV_per_atom": -0.443, "structure_is_by_analogy": true}, {"formula": "Si", "share_of_atoms": 0.111}], "energy_above_that_mixture_meV_per_atom": -25}, "measured": ["Measured on SrSi2 (SrSi2 type, P4332): band gap 0.04 eV (thermal gap from carrier density at 180-300 K, Hall carrier density).", "Measured on SrSi2 (P4132): band gap 0.04 eV (infrared optical conductivity).", "Measured on SrSi2 (P4332): band gap 0.04 eV (polycrystal, electrical transport).", "Measured on SrSi2 (phase not stated): density 3.35 g/cm³ (cubic).", "Measured on SrSi2 (cubic, P4332): density 3.35 g/cm³.", "Measured on SrSi2 (I41/amd): formation enthalpy -120.9 kJ/mol (298 K, Knudsen effusion mass spectrometry and weight loss).", "Measured on SrSi2 (P4332): volume 23.04 Å³/atom (diffraction).", "Measured on SrSi2 (P4332): volume 23.26 Å³/atom (diffraction)."], "notes_on_the_results": {"notes": ["The crystal lies 6 meV per atom above another structure of this formula, a measured one (COD 1542132) in space group P4_132. That structure has a formation energy of −0.424 eV per atom and 23.3 Å³ per atom, and is listed with 12 atoms in its primitive cell. On its own mesh of k-points, that structure's gap is 0.1 eV in r²SCAN (a full calculation, which looks between those k-points, may find it up to 1 eV narrower, or closed).", "The relaxed crystal is itself among the listed phases, one built by analogy with a form of SrGe₂.", "No moments survive from a start with parallel spins.", "Its electrons could fill whole bands, but these overlap the next by at least 1.46 eV."]}, "run_times": {"relaxation_and_ground_state": ["The learned potential PET-MAD, first guess at the structure, which DFT may not use (3 atoms): 18 s on 4 vCPUs (AMD EPYC).", "r²SCAN single point, 3 runs (3 atoms): from 6 s (525 k-points, light settings) to 8 s (525 k-points, spin-polarised, light settings) on 4 vCPUs (Intel Xeon), summing to 21 s.", "r²SCAN relaxation (3 atoms, 800 k-points, 6 steps): 18 s on 4 vCPUs (Intel Xeon).", "r²SCAN relaxation (3 atoms, 3,757 k-points, 6 steps): 12 s on 16 vCPUs (Intel Xeon).", "r²SCAN single point with band energies (3 atoms, 800 k-points, bands at 406 k-points): 11 s on 4 vCPUs (Intel Xeon).", "Together these used 7.7 vCPU-minutes."]}}